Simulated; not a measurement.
{"formula": "LiSbTe3O12", "space_group": "P2", "property": "relaxed structure and formation energy", "method": {"name": "r²SCAN", "program": "our DFT code", "known_error": "On oxides and halides in our tests, it missed measured formation enthalpies by 0.07 eV per atom and volumes by 1% on average. Its competing phases and elements may have used any of our builds. Put on one zero, their energies agreed within 0.13 meV per atom in nine of ten, but about one magnetic run in fifty ended in another state."}, "notes": ["A learned potential took the relaxation's first steps, and DFT finished it. No distortion of lower symmetry was looked for, except any that an order of spins or orbitals brings, so the crystal may be unstable against one.", "The values with spin–orbit coupling rest on a further run, with no atom moved. All the others leave it out. In our tests on six compounds, our DFT code and VASP differed by 0.01 eV per atom on average in the coupling's effect on the formation energy.", "The hull is built from a list of measured and predicted phases of these elements, in the same method. Most of those were relaxed by a learned potential and then loosely by DFT, which in a few left the potential's cell as it was.", "A label such as Te1 counts that element's sites, in the structure's order.", "The formation energy is relative to bcc Li, rhombohedral Sb, trigonal Te and O₂ molecules.", "The relaxed crystal is itself among the listed phases, one from the Materials Project.", "The gap in r²SCAN is typically 20 to 30% too narrow, by our tests."], "structure": {"cell": {"a": 4.819, "b": 8.416, "c": 5.175, "beta": 90.2}, "sites": [["Li", "1a", 0, -0.0061, 0], ["Sb", "1d", 0.5, 0.1011, 0.5], ["Te", "1a", 0, 0.5968, 0], ["Te", "1b", 0, 0.7824, 0.5], ["Te", "1c", 0.5, 0.2858, 0], ["O", "2e", 0.2068, 0.771, 0.8216], ["O", "2e", 0.2104, 0.6176, 0.3164], ["O", "2e", 0.239, 0.9404, 0.3571], ["O", "2e", 0.2535, 0.4471, 0.8611], ["O", "2e", 0.2815, 0.1213, 0.8232], ["O", "2e", 0.2879, 0.2686, 0.3062]], "relaxed_in": "r²SCAN", "before_relaxation": {"source": "a calculated one from the Materials Project", "space_group": "P2", "cell": {"a": 4.952, "b": 8.503, "c": 5.254, "beta": 90.47}, "sites": [["Li", "1a", 0, 0, 0], ["Sb", "1d", 0.5, 0.1003, 0.5], ["Te", "1a", 0, 0.5967, 0], ["Te", "1b", 0, 0.7823, 0.5], ["Te", "1c", 0.5, 0.2859, 0], ["O", "2e", 0.2042, 0.7719, 0.8224], ["O", "2e", 0.2074, 0.6159, 0.3179], ["O", "2e", 0.238, 0.9404, 0.3571], ["O", "2e", 0.2529, 0.4471, 0.8608], ["O", "2e", 0.2838, 0.1213, 0.8218], ["O", "2e", 0.2898, 0.2681, 0.3053]]}}, "values": {"formation_energy_eV_per_atom": -1.188, "energy_above_hull_meV_per_atom": 17, "cohesive_energy_eV_per_atom": 3.84, "band_gap_eV": 2.36, "gap_is_direct": true, "least_direct_gap_eV": 2.36, "density_g_per_cm3": 5.57, "volume_Å3_per_atom": 12.35, "magnetic_order": "none", "formation_energy_with_spin_orbit_eV_per_atom": -1.173, "band_gap_with_spin_orbit_eV": 2.37, "least_direct_gap_with_spin_orbit_eV": 2.37, "dimensions_of_bonding": 3, "is_polar": true, "nearest_neighbours_Å": {"Te–O": 1.89, "Li–O": 1.96, "Sb–O": 1.99}, "neighbours": {"Li": "6 O (2 at 1.96, 2 at 2.22 and 2 at 2.32 Å, the nearest two 114° apart) [LiO₆ octahedron, uneven bonds, angles 72 to 114°]", "Sb": "6 O (4 at 1.99 and 2 at 2.01 Å) [SbO₆ octahedron, angles 78 to 95°]", "Te1, Te2 and Te3": "6 O at 1.89 to 2.00 Å [TeO₆ octahedron, angles 79 to 97°]", "O1": "2 Te at 1.94 and 2.00 Å (100° apart) and 1 Li at 2.32 Å", "O2": "2 Te at 1.93 and 1.97 Å (102° apart)", "O3": "1 Te at 1.91 Å, 1 Sb at 1.99 Å and 1 Li at 2.22 Å", "O4": "2 Te at 1.90 and 1.94 Å (136° apart)", "O5": "1 Li at 1.96 Å, 1 Te at 1.96 Å and 1 Sb at 1.99 Å", "O6": "1 Te at 1.89 Å and 1 Sb at 2.01 Å (Te–O–Sb 101°)"}, "shortest_distances_of_other_pairs_Å": {"Li–Sb": 3.64}, "lowest_mixture_of_other_formulas": [{"formula": "TeO3", "space_group": "R-3c", "share_of_atoms": 0.627, "formation_energy_eV_per_atom": -0.932, "structure_is_from": "the Materials Project"}, {"formula": "LiSb3O8", "space_group": "P2_1/c", "share_of_atoms": 0.235, "formation_energy_eV_per_atom": -1.656, "structure_is_from": "the Materials Project"}, {"formula": "Li2TeO4", "space_group": "P4_122", "share_of_atoms": 0.137, "formation_energy_eV_per_atom": -1.68, "structure_is_from": "the Materials Project"}], "energy_above_that_mixture_meV_per_atom": 17}, "notes_on_the_results": {"notes": ["Through its 6 O, Li shares edges with 3 Te, and corners with 4 Sb and 2 Te. Through its 6 O, Sb shares edges with 2 Te, and corners with 4 Li and 2 Te. Through its 6 O, Te1 shares edges with 1 Li and 2 Te, and corners with 2 Te (Te–O–Te 136°). Through its 6 O, Te2 shares edges with 2 Li and 2 Te, and corners with 2 Sb. Through its 6 O, Te3 shares edges with 2 Sb, and corners with 2 Li and 2 Te (Te–O–Te 136°).", "Another structure of this formula, one from the Materials Project in space group P1, lies 5 meV per atom below the crystal, which counts as a tie, and its volume is about 8% smaller.", "No moments survive from a start with parallel spins.", "The band gap is direct, at Γ."]}, "run_times": {"relaxation_and_ground_state": ["The learned potential PET-MAD, first guess at the structure, which DFT may not use (17 atoms): 13 s on 4 vCPUs (AMD EPYC).", "Our DFT code, r²SCAN single point, 3 runs (17 atoms): from 7 s (36 k-points) to 42 s (180 k-points) on 4 vCPUs (Intel Xeon 6975P-C), summing to 77 s.", "Our DFT code, r²SCAN relaxation (17 atoms, 48 k-points, 7 steps): 89 s on 4 vCPUs (AMD EPYC 7R43).", "Our DFT code, r²SCAN single point with band energies, 2 runs (17 atoms, 48 k-points): 25 s (bands at 108 k-points) and 25 s (bands at 5 k-points) on 4 vCPUs (Intel Xeon).", "Our DFT code, r²SCAN+SOC single point with band energies (17 atoms, 36 k-points, bands at 13 k-points): 54 s on 4 vCPUs (Intel Xeon Platinum 8488C).", "Together these used 19 vCPU-minutes."]}}